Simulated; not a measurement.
{"formula": "Gd2(C3H2O6)3·6H2O", "space_group": "R32", "property": "relaxed structure and formation energy", "method": {"name": "r²SCAN+rVV10", "program": "dft", "known_error": "On molecular and organic crystals with hydrogen in our tests, none with a Hubbard U, it put 14 formation energies 0.1 eV per atom below their measured enthalpies, and made volumes 5% too small, on average. Its competing phases and elements may have used one too. Put on one zero, their energies agreed within 0.13 meV per atom in nine of ten, but about one magnetic run in fifty ended in another state."}, "notes": ["The hull is built from a list of measured and predicted phases of these elements, in the same method. Most of those were relaxed by a learned potential and then loosely by DFT, which in a few left the potential's cell as it was.", "The formation energy leaves out zero-point energy, which matters with so much hydrogen.", "A label such as H1 counts that element's sites, in the structure's order.", "Our list of phases has no other structure of this formula, so none was compared.", "The gap in r²SCAN+rVV10 is typically 20 to 30% too narrow, by our tests.", "r²SCAN+rVV10 can choose the wrong magnetic order, or give one to a crystal that really has none."], "caution": "Some of these results are doubtful; see the notes after them.", "values": {"formation_energy_eV_per_atom": -1.355, "energy_above_hull_meV_per_atom": 65, "cohesive_energy_eV_per_atom": 4.91, "band_gap_eV": 4.39, "gap_is_direct": false, "least_direct_gap_eV": 4.43, "density_g_per_cm3": 2.52, "volume_Å3_per_atom": 10.25, "magnetic_order": "ferromagnetic", "kind_of_order_is_decided_in_this_method": false, "net_moment_μB_per_formula_unit": 14.0, "dimensions_of_bonding": 2, "is_polar": false, "nearest_neighbours_Å": {"H–O": 0.97, "C–O": 1.25, "Gd–O": 2.36}, "neighbours": {"Gd": "9 O (3 at 2.36, 3 at 2.44 and 3 at 2.46 Å) [GdO₉ tricapped trigonal prism]", "H1 and H2": "1 O at 0.99 to 1.01 Å, facing 1 O at 1.57 to 1.68 Å (O–H···O 171 to 172°)", "H3": "1 O at 0.97 Å, facing 1 O at 1.93 Å (O–H···O 175°)", "C1": "2 O at 1.39 Å (113° apart) and 2 C at 1.56 Å", "C2": "2 O at 1.25 Å (126° apart) and 1 C at 1.56 Å", "O1": "2 H at 0.97 and 0.99 Å (107° apart) and 1 Gd at 2.36 Å", "O2": "1 C at 1.25 Å and 1 Gd at 2.44 Å", "O3": "1 C at 1.25 Å", "O4": "1 H at 1.01 Å, 1 C at 1.39 Å and 1 Gd at 2.46 Å"}, "lowest_mixture_of_other_formulas": [{"formula": "H2O", "space_group": "R-3", "share_of_atoms": 0.509, "formation_energy_eV_per_atom": -1.067, "structure_is_from": "the Materials Project"}, {"formula": "Gd2(CO3)3", "space_group": "I2_13", "share_of_atoms": 0.264, "formation_energy_eV_per_atom": -2.431, "structure_is_by_analogy": true}, {"formula": "CO2", "space_group": "Pa-3", "share_of_atoms": 0.17, "formation_energy_eV_per_atom": -1.384, "structure_is_from": "the Materials Project"}, {"formula": "C", "share_of_atoms": 0.057}], "energy_above_that_mixture_meV_per_atom": 65}, "structure": {"cell": {"a": 9.603, "c": 20.414}, "sites": [["Gd", "6c", 0, 0, 0.2322], ["H", "18f", 0.0282, 0.835, 0.6447], ["H", "18f", 0.0707, 0.5646, 0.7907], ["H", "18f", 0.0868, 0.8424, 0.8704], ["C", "9d", 0.4648, 0, 0], ["C", "18f", 0.0221, 0.3785, 0.0604], ["O", "18f", 0.0133, 0.8317, 0.151], ["O", "18f", 0.0377, 0.2702, 0.7613], ["O", "18f", 0.058, 0.4903, 0.2641], ["O", "18f", 0.0541, 0.856, 0.3193]], "relaxed_in": "r²SCAN+rVV10", "before_relaxation": {"source": "a measured one from the Crystallography Open Database", "space_group": "R32", "cell": {"a": 9.64, "c": 20.743}, "sites": [["Gd", "6c", 0, 0, 0.2338], ["H", "18f", 0.011, 0.809, 0.6505], ["H", "18f", 0.0693, 0.5677, 0.8046], ["H", "18f", 0.07, 0.825, 0.8684], ["C", "9d", 0.4644, 0, 0], ["C", "18f", 0.0206, 0.3774, 0.0598], ["O", "18f", 0.0141, 0.8326, 0.152], ["O", "18f", 0.0347, 0.2665, 0.7608], ["O", "18f", 0.054, 0.486, 0.2655], ["O", "18f", 0.0551, 0.8573, 0.3202]]}}, "measured": ["Measured at 294 K: a = 9.640 Å and c = 20.743 Å (CrystEngComm, 2012; COD 7207590). The relaxed volume is 2.3% smaller. In the measured cell, the relaxed fractional coordinates put every atom but H within 0.05 Å of its measured place, and every H within 0.30 Å. A measured place of H is often rough, above all where it was found with X-rays, which hardly see H and put it too near the atom that it is bonded to."], "notes_on_the_results": {"notes": ["DFT reaches this structure both by itself and after a learned potential has taken the relaxation's first steps. No distortion of lower symmetry was looked for, except any that an order of spins or orbitals brings, so the crystal may be unstable against one.", "The lowest orders that were compared lie within 1 meV per magnetic atom of each other, so in this method the crystal would order only below about 10 K, if at all, unless other pairs of spins couple more strongly.", "The strongest bonds, judged by their lengths, form layers, and the shortest contact between those is H–O at 1.68 Å. Between atoms other than H it is O–O at 2.66 Å.", "The formation energy is relative to ferromagnetic hcp Gd, H₂ molecules, graphite and O₂ molecules.", "The magnetic order is undecided, since the lowest states are too close to rank with confidence.", "The gap depends on the order: in r²SCAN+rVV10 and on the same k-points, another state, with opposed spins and no net moment, has a gap that is 0.06 eV wider.", "The band gap runs from the top of the valence bands at the zone-boundary point k = (0, 0, 1.5) in the majority spin to the bottom of the conduction bands at Γ in the other. The least direct gap within one spin lies at a point near k = (0.05, 0, 1.33). Here k is in the reciprocal axes of the conventional cell."]}, "run_times": {"relaxation_and_ground_state": ["The learned potential PET-OMat, first guess at the structure, which DFT may not use (53 atoms): 11 s on 4 vCPUs (AMD EPYC).", "r²SCAN+rVV10 single point, 11 runs (spin-polarised): from 13 s (53 atoms, 3×3×3 k-mesh, light settings) to 35 s (106 atoms, 16 k-points, light settings) on 16 vCPUs (AMD EPYC), summing to 4.2 min.", "r²SCAN+rVV10 relaxation, 4 runs (53 atoms, spin-polarised): from 38 s (16 k-points, 9 steps) to 62 s (3×3×3 k-mesh, 10 steps) on 16 vCPUs (AMD EPYC), summing to 3.0 min.", "r²SCAN+rVV10 single point with band energies, 3 runs (53 atoms, 80 k-points, spin-polarised): from 42 s (bands at 6 k-points) to 55 s (bands at 32 k-points) on 16 vCPUs (AMD EPYC), summing to 2.5 min.", "Together these used 2.6 vCPU-hours."]}}